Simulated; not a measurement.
{"title": "First ligand exchange, on amorphous SiO₂ with 4.1 OH per nm²: Si(nPr)Cl₃ binds at O–H and loses Cl as HCl", "sort": "first ligand exchange", "process": "Steps of this sort occur in an inhibitor's adsorption for area-selective deposition. These molecules and this surface are one of many combinations that were calculated for comparison, and need not be a working process.", "equation": "O–H* + Si(nPr)Cl₃ → O–Si(nPr)Cl₂* + HCl", "notation": "A star marks what is bound to the surface. nPr is propyl.", "surface": "amorphous SiO₂ with 4.1 OH per nm²", "molecules": ["Si(nPr)Cl₃, trichloro(propyl)silane", "HCl, hydrogen chloride"], "series": [{"series": "on several surfaces: Si(nPr)Cl₃ binds at X–H and loses Cl as HCl", "what_changes": "the surface", "here": "amorphous SiO₂ with 4.1 OH per nm²"}, {"series": "on amorphous SiO₂ with 4.1 OH per nm²: Si(nPr)L₃ binds at O–H and loses L as HL", "what_changes": "the ligand L", "here": "Cl"}, {"series": "on amorphous SiO₂ with 4.1 OH per nm²: a precursor of Si binds at O–H and loses Cl as HCl", "what_changes": "the rest of the precursor", "here": "Si(nPr)Cl₃"}, {"series": "on amorphous SiO₂ with 4.1 OH per nm²: Si(nPr)Cl₃ binds at O–H and loses L as HL", "what_changes": "which ligand L reacts", "here": "Cl"}, {"series": "on amorphous SiO₂ with 4.1 OH per nm²: Si(nPr)Cl₃ loses one Cl after another, the first as it arrives from the gas", "what_changes": "the number of ligands already lost", "here": 0}], "method": {"slab": "The slab was cut from a glass that the learned potential PET-MAD-S 1.6 quenched from the melt, and that r²SCAN+rVV10 relaxed to zero stress. Its lower part is held, and the cut bonds there are capped with H or OH. That potential chose which silanols to condense, and annealed the top, and r²SCAN+rVV10 then chose among several forms. This is one patch of 1.5 nm² of one glass, whose sites differ from each other and from other patches'. It has strained small rings, and hollows about 5 Å deep. For this record DFT relaxed all but the 34 held atoms of the slab's 101 (Si₂₉H₁₂O₆₀), in a periodic cell of 12.05 by 12.04 Å at 91° (1.45 nm²) that is 30 Å high.", "dft": "Plane-wave PAW DFT in our DFT code, with a cutoff of 540 eV (around which the plane waves fade out), the Γ point alone, Gaussian smearing of 0.01 eV and a dipole correction. Each gas is one molecule in a box, at the same cutoff. Structures were converged on r²SCAN+rVV10's own forces, to 0.03 eV/Å unless a doubt says otherwise, by our optimiser, in which a learned potential only chooses the next point. Each energy is then a single point with a search for lower electronic states, magnetic ones included. The values in HSE06-D3(BJ), rev-vdW-DF2, RPBE and ωB97M-V are such single points on r²SCAN+rVV10's structures, and not those methods' own minima or saddles. RPBE has no dispersion term, so can put a state that dispersion binds, as it does a large adsorbed molecule, far too high.", "search": "Paths were searched with the potential PET-MAD (PET-MAD-S 1.6, learned from r²SCAN without spin), with D3(BJ) added. From 14 choices of reacting atoms it relaxed 224 poses with the bonds half made, tried to climb from 37 of them to saddles, and drove the bonds from 20 other starts, and found 25 paths, repeats included. The choices were of these sorts: at an OH bonded to one Si, with that group's own hydrogen; at an OH bonded to one Si, whose proton is passed on by an OH bonded to one Si. A second learned potential made 192 further searches for saddles and relaxed 200 poses of the adsorbed gas. 8 of the lowest paths were then tried in DFT. The record gives one that runs downhill from the gas if there is one, and otherwise the lowest, preferring those without side reactions. Each saddle has a negative curvature in DFT, and was followed down on both sides. A lower path, or another reaction altogether, may exist. Any barrier between the gas and the path's start wasn't searched for in DFT.", "clusters": "A value “on a cluster” is the slab's in ωB97M-V, plus the named method's less ωB97M-V's on C3H15Cl3O2Si3, which is cut from each structure around the reacting atoms, with H on its 6 cut bonds. A gas is its own cluster. Those runs are our DFT code's, all-electron and scalar-relativistic, with the functionals in x2c-TZVPPall with added diffuse functions, and with no counterpoise correction. CCSD(T) is on restricted Hartree–Fock orbitals, with a frozen core and frozen natural orbitals, in x2c-TZVPPall, and MP2 adds the step to x2c-QZVPPall with diffuse functions, without extrapolating. Whatever the cluster leaves out, such as most of a molecule's binding by dispersion, stays the hybrid's. As a test of the cut, the change from r²SCAN+rVV10 to ωB97M-V in the barrier differs by 0.05 eV between cluster and slab, or 4% of that value.", "zero_point_terms": "They are harmonic, from the vibrations of 20 atoms at and around the reacting bonds, with all the others held. Each is for r²SCAN+rVV10's own states, and needn't suit a method whose value is between others.", "warnings": "The optimiser's points go through the program's interface for dynamics, which can warn of a trajectory's energy whenever the search jumps to an unrelated structure. A real change of electronic state at a given structure shows against its single point, and is then listed as a doubt."}, "known_errors": ["This sort of step missed our check against measurements. Against 4 measured apparent activation energies, of silanes with silica's OH and of water with Al–CH₃, with zero-point terms added, r²SCAN+rVV10 was off by 0.27 eV on average (31% of their mean size), and too low in 2. On the same structures the error was 0.26 eV (30%) in HSE06-D3(BJ), 0.28 eV (33%) in rev-vdW-DF2, 0.48 eV (56%) in RPBE. Of 5 differences over 0.3 eV between those cases, r²SCAN+rVV10 had the right sign in 3, and was off by 0.45 eV (55%) on average. One reference was measured in supercritical CO₂, and one is our slope through two measured rates. No barrier of a metal precursor, or on a nitride, was checked. As a rough test of energies, one molecule's ligand exchanges in r²SCAN+rVV10 released this share of a whole cycle's measured heat, which includes the film's condensation: 72% for Al₂O₃.", "In 97 random steps of this kind, searched with one potential, a second search with twice the tries found a path more than 0.1 eV lower, or one with no barrier, in 16, where barriers averaged 0.9 eV. Three slower ones hadn't ended, and neither search can find a mechanism that wasn't among its routes.", "On our structures, mostly of non-metals, VASP's single points repeated 133 of r²SCAN+rVV10's barriers to 0.008 eV on average (1% of their mean size), and 159 reaction energies to 0.012 eV (1%). A finer k-mesh moved such values by under 0.01 eV on average (under 1%), and by 0.17 eV at most.", "Energies are electronic ones, extrapolated to no smearing, with no zero-point, thermal or entropy terms and no spin–orbit coupling. They hold for this slab and coverage, and the slab's size wasn't varied for this case."], "doubts": ["Some of these results are doubtful; see the notes after them."], "reacting_bonds": {"site_and_mechanism": "at an OH bonded to one Si, whose proton is passed on by an OH bonded to one Si", "bonds_to_form": ["H97–Cl113", "Si102–O98", "H99–O96"], "bonds_to_break": ["O96–H97", "Si102–Cl113", "O98–H99"]}, "outcome": "One saddle was found on the path.", "values": [{"quantity": "barrier", "definition": "The energy of the saddle less that of the adsorbed complex. The path itself starts 0.45 eV above the latter, and no barrier between those two was calculated.", "eV": {"r²SCAN+rVV10": 1.27, "CCSD(T) on a cluster": 1.42, "HSE06-D3(BJ)": 1.42, "rev-vdW-DF2": 1.27, "RPBE": 1.02, "ωB97M-V": 1.38}, "agreement": "The slab's 4 methods with dispersion span 0.15 eV, or 12% of r²SCAN+rVV10's value.", "zero_point_term_to_add_eV": {"r²SCAN+rVV10": -0.02}}, {"quantity": "saddle's energy from the gas", "definition": "The energy of the saddle less that of the reactants apart. It's negative where the saddle lies below the gas's level.", "eV": {"r²SCAN+rVV10": 0.46, "CCSD(T) on a cluster": 0.57, "HSE06-D3(BJ)": 0.47, "rev-vdW-DF2": 0.54, "RPBE": 1.44, "ωB97M-V": 0.5}, "agreement": "The slab's 4 methods with dispersion agree on the sign, and span 0.08 eV, or 17% of r²SCAN+rVV10's value. RPBE, without dispersion, has the same sign as r²SCAN+rVV10.", "zero_point_term_to_add_eV": {"r²SCAN+rVV10": 0.0}}, {"quantity": "reverse barrier", "definition": "The energy of the saddle less that of the path's end.", "eV": {"r²SCAN+rVV10": 1.17, "CCSD(T) on a cluster": 1.3, "HSE06-D3(BJ)": 1.22, "rev-vdW-DF2": 1.15, "RPBE": 1.36, "ωB97M-V": 1.2}, "agreement": "The slab's 4 methods with dispersion span 0.07 eV, or 6% of r²SCAN+rVV10's value.", "zero_point_term_to_add_eV": {"r²SCAN+rVV10": 0.06}}, {"quantity": "largest rise", "definition": "Each method's own largest rise from one state to a later one, between the reactants and the products, among the states that it calculated. In r²SCAN+rVV10 it's from the adsorbed complex to the saddle.", "eV": {"r²SCAN+rVV10": 1.27, "CCSD(T) on a cluster": 1.42, "HSE06-D3(BJ)": 1.42, "rev-vdW-DF2": 1.27, "RPBE": 1.44, "ωB97M-V": 1.38}, "agreement": "The slab's 4 methods with dispersion span 0.15 eV, or 12% of r²SCAN+rVV10's value.", "zero_point_term_to_add_eV": {"r²SCAN+rVV10": -0.02}}, {"quantity": "adsorption energy", "definition": "The energy of the adsorbed complex less that of the reactants apart. It's negative where the gas binds, before it reacts. Only places near the reacting sites were searched.", "eV": {"r²SCAN+rVV10": -0.81, "CCSD(T) on a cluster": -0.85, "HSE06-D3(BJ)": -0.95, "rev-vdW-DF2": -0.73, "RPBE": 0.41, "ωB97M-V": -0.88}, "agreement": "The slab's 4 methods with dispersion agree on the sign, and span 0.22 eV, or 27% of r²SCAN+rVV10's value. RPBE, without dispersion, has the opposite sign to r²SCAN+rVV10.", "zero_point_term_to_add_eV": {"r²SCAN+rVV10": 0.02}}, {"quantity": "reaction energy", "definition": "The energy of the products apart less that of the reactants apart. It's negative where the step releases energy. The surface after was relaxed from this path's end, and may not be in its lowest form.", "eV": {"r²SCAN+rVV10": -0.36, "CCSD(T) on a cluster": -0.47, "HSE06-D3(BJ)": -0.43, "rev-vdW-DF2": -0.32, "RPBE": 0.09, "ωB97M-V": -0.43}, "agreement": "The slab's 4 methods with dispersion agree on the sign, and span 0.11 eV, or 31% of r²SCAN+rVV10's value. RPBE, without dispersion, has the opposite sign to r²SCAN+rVV10.", "zero_point_term_to_add_eV": {"r²SCAN+rVV10": -0.12}}, {"quantity": "reaction energy to the lowest product found", "definition": "The same equation's energy, to the lowest product of a separate search over sites and conformers, which a learned potential proposed and DFT relaxed. No path to that product was calculated. This case's series take this value. Its route or site, before it relaxed: at an OH bonded to one Si, with that group's own hydrogen. In it O92 is bonded to Si102 and Si71; Si102 is bonded to O92, C105, Cl115 and Cl113.", "eV": {"r²SCAN+rVV10": -0.7, "HSE06-D3(BJ)": -0.81, "rev-vdW-DF2": -0.65, "RPBE": -0.02, "ωB97M-V": -0.76}, "agreement": "The slab's 4 methods with dispersion agree on the sign, and span 0.16 eV, or 23% of r²SCAN+rVV10's value."}, {"quantity": "reaction energy before anything leaves", "definition": "The energy of the path's end less that of the reactants apart.", "eV": {"r²SCAN+rVV10": -0.71, "CCSD(T) on a cluster": -0.73, "HSE06-D3(BJ)": -0.75, "rev-vdW-DF2": -0.61, "RPBE": 0.08, "ωB97M-V": -0.7}, "agreement": "The slab's 4 methods with dispersion agree on the sign, and span 0.14 eV, or 20% of r²SCAN+rVV10's value. RPBE, without dispersion, has the opposite sign to r²SCAN+rVV10.", "zero_point_term_to_add_eV": {"r²SCAN+rVV10": -0.06}}, {"quantity": "desorption energy of what leaves", "definition": "The energy of the products apart less that of the path's end. It includes the surface's relaxation afterwards, and no barrier to it was searched for.", "eV": {"r²SCAN+rVV10": 0.35, "CCSD(T) on a cluster": 0.26, "HSE06-D3(BJ)": 0.32, "rev-vdW-DF2": 0.29, "RPBE": 0.01, "ωB97M-V": 0.27}, "agreement": "The slab's 4 methods with dispersion agree on the sign, and span 0.08 eV, or 23% of r²SCAN+rVV10's value.", "zero_point_term_to_add_eV": {"r²SCAN+rVV10": -0.06}}], "rate_constants": {"about": "log₁₀ of rates in s⁻¹ over one saddle at one site, by harmonic transition-state theory. Each takes its method's energies, and r²SCAN+rVV10's quantum vibrations of the atoms that the zero-point terms cover, with those under 50 cm⁻¹ raised to that. The spread is that of the methods with dispersion. It isn't the whole error, since tunnelling, other paths, anharmonic motion and the other atoms' entropy are left out. None is given where a barrier is too low for the theory, or from a molecule that the method binds by under 3kT. They haven't been checked against measurements, and aren't rates of growth or etching.", "tables": [{"of": "From the gas over the saddle. It's for a free site and an ideal gas at 1 Torr, and holds while adsorbed molecules mostly desorb again. None is given where they would mostly fill the site.", "rates": [{"celsius": 100, "log10_per_second": {"r²SCAN+rVV10": -8.0, "CCSD(T) on a cluster": -9.5, "HSE06-D3(BJ)": -8.2, "rev-vdW-DF2": -9.0, "RPBE": -21.2, "ωB97M-V": -8.5}, "spread_in_decades": 1.5}, {"celsius": 200, "log10_per_second": {"r²SCAN+rVV10": -6.6, "CCSD(T) on a cluster": -7.8, "HSE06-D3(BJ)": -6.7, "rev-vdW-DF2": -7.4, "RPBE": -17.0, "ωB97M-V": -7.0}, "spread_in_decades": 1.2}, {"celsius": 300, "log10_per_second": {"r²SCAN+rVV10": -5.6, "CCSD(T) on a cluster": -6.6, "HSE06-D3(BJ)": -5.8, "rev-vdW-DF2": -6.3, "RPBE": -14.3, "ωB97M-V": -6.0}, "spread_in_decades": 1.0}, {"celsius": 400, "log10_per_second": {"r²SCAN+rVV10": -5.0, "CCSD(T) on a cluster": -5.8, "HSE06-D3(BJ)": -5.1, "rev-vdW-DF2": -5.6, "RPBE": -12.3, "ωB97M-V": -5.3}, "spread_in_decades": 0.8}]}, {"of": "From the adsorbed complex over the saddle. The molecule can desorb instead, so this doesn't rank gases by how readily they react.", "rates": [{"celsius": 100, "log10_per_second": {"r²SCAN+rVV10": -5.1, "CCSD(T) on a cluster": -7.3, "HSE06-D3(BJ)": -7.3, "rev-vdW-DF2": -5.2, "RPBE": null, "ωB97M-V": -6.6}, "spread_in_decades": 2.2}, {"celsius": 200, "log10_per_second": {"r²SCAN+rVV10": -1.6, "CCSD(T) on a cluster": -3.3, "HSE06-D3(BJ)": -3.3, "rev-vdW-DF2": -1.7, "RPBE": null, "ωB97M-V": -2.8}, "spread_in_decades": 1.7}, {"celsius": 300, "log10_per_second": {"r²SCAN+rVV10": 0.7, "CCSD(T) on a cluster": -0.7, "HSE06-D3(BJ)": -0.7, "rev-vdW-DF2": 0.6, "RPBE": null, "ωB97M-V": -0.3}, "spread_in_decades": 1.4}, {"celsius": 400, "log10_per_second": {"r²SCAN+rVV10": 2.3, "CCSD(T) on a cluster": 1.1, "HSE06-D3(BJ)": 1.1, "rev-vdW-DF2": 2.2, "RPBE": null, "ωB97M-V": 1.4}, "spread_in_decades": 1.2}]}, {"of": "Backwards from the path's end over the saddle. The molecule can desorb instead, so this doesn't rank gases by how readily they react.", "rates": [{"celsius": 100, "log10_per_second": {"r²SCAN+rVV10": -5.1, "CCSD(T) on a cluster": -7.0, "HSE06-D3(BJ)": -5.9, "rev-vdW-DF2": -4.9, "RPBE": null, "ωB97M-V": -5.6}, "spread_in_decades": 2.1}, {"celsius": 200, "log10_per_second": {"r²SCAN+rVV10": -1.7, "CCSD(T) on a cluster": -3.2, "HSE06-D3(BJ)": -2.3, "rev-vdW-DF2": -1.5, "RPBE": null, "ωB97M-V": -2.0}, "spread_in_decades": 1.7}, {"celsius": 300, "log10_per_second": {"r²SCAN+rVV10": 0.5, "CCSD(T) on a cluster": -0.7, "HSE06-D3(BJ)": 0.0, "rev-vdW-DF2": 0.7, "RPBE": null, "ωB97M-V": 0.3}, "spread_in_decades": 1.4}, {"celsius": 400, "log10_per_second": {"r²SCAN+rVV10": 2.1, "CCSD(T) on a cluster": 1.1, "HSE06-D3(BJ)": 1.7, "rev-vdW-DF2": 2.2, "RPBE": null, "ωB97M-V": 1.9}, "spread_in_decades": 1.1}]}]}, "states": {"about": "All of these are r²SCAN+rVV10's, unless a key names another method. An atom's number is its place in the cell, and a bonded neighbour is any atom within about 1.3 times the sum of the covalent radii, which at a saddle can be a mere contact. Energies count from the surface before the step, with any arriving gas far away. An imaginary wavenumber is from DFT's curvature along a direction that the optimiser's model gave, so its size is a lower limit. Stiff vibrations are the harmonic ones above 1300 cm⁻¹, of the atoms around the reacting bonds alone. A slab's gap and edges are those of the whole thin slab at its k-points, surface states and underside included, so they aren't the material's own. Where a molecule has no bound empty level, its LUMO is a state of its box. The dipole is the whole cell's, and is positive where its positive end is on top.", "in_order": [{"state": "the surface before the step", "is": "a minimum", "lengths_Å": {"H99–O96": 1.69, "O96–H97": 0.97, "O98–H99": 0.98}, "stiff_vibrations_per_cm": [3474, 3637], "bonded_neighbours_Å": {"O96": "H97 0.97, Si72 1.63", "H97": "O96 0.97", "O98": "H99 0.98, Si74 1.59", "H99": "O98 0.98"}, "bader_charges_e": {"O96": -1.46, "H97": 0.64, "O98": -1.49, "H99": 0.66}, "gap_eV": {"r²SCAN+rVV10": 6.22, "HSE06-D3(BJ)": 7.34}, "band_edges_from_the_vacuum_eV": {"r²SCAN+rVV10": {"highest_filled": -8.15, "lowest_empty": -1.93}, "HSE06-D3(BJ)": {"highest_filled": -9.09, "lowest_empty": -1.75}}, "dipole_e_Å": -0.49}, {"state": "the arriving gas", "is": "a molecule of SiC₃H₇Cl₃", "lengths_Å": {"Si102–Cl113": 2.04}, "bonded_neighbours_Å": {"Si102": "C105 1.85, Cl113 2.04, Cl115 2.04, Cl114 2.04", "Cl113": "Si102 2.04"}, "bader_charges_e": {"Si102": 2.98, "Cl113": -0.78}, "homo_lumo_gap_eV": {"r²SCAN+rVV10": 7.27, "HSE06-D3(BJ)": 7.79}}, {"state": "the adsorbed complex", "is": "a minimum off the path, the lowest that was found with the gas whole, which may lie at another site", "energy_eV": -0.81, "lengths_Å": {"Si102–Cl113": 2.03, "Cl115–H101": 2.53, "Cl115–Si79": 3.79}, "bonded_neighbours_Å": {"Si79": "O70 1.60, O100 1.63, O80 1.64, O68 1.64", "H101": "O100 0.96", "Si102": "C105 1.84, Cl113 2.03, Cl114 2.04, Cl115 2.07", "Cl113": "Si102 2.03", "Cl115": "Si102 2.07"}, "bader_charges_e": {"Si79": 3.34, "H101": 0.63, "Si102": 2.97, "Cl113": -0.76, "Cl115": -0.78, "sum over the atoms from the gas": 0.02}, "gap_eV": {"r²SCAN+rVV10": 5.94, "HSE06-D3(BJ)": 6.78}, "dipole_e_Å": -0.4}, {"state": "the path's start", "is": "a minimum", "energy_eV": -0.36, "lengths_Å": {"H97–Cl113": 2.99, "Si102–O98": 3.47, "H99–O96": 1.67, "O96–H97": 0.97, "Si102–Cl113": 2.07, "O98–H99": 0.98}}, {"state": "the saddle", "is": "a saddle", "energy_eV": 0.46, "lengths_Å": {"H97–Cl113": 2.52, "Si102–O98": 1.91, "H99–O96": 1.44, "O96–H97": 0.98, "Si102–Cl113": 2.33, "O98–H99": 1.04}, "angles_deg": {"O96–H97–Cl113": 122, "Si102–Cl113–H97": 96, "Cl113–Si102–O98": 79, "H99–O98–Si102": 113, "H97–O96–H99": 102, "O98–H99–O96": 170}, "imaginary_wavenumber_per_cm": 37, "bonded_neighbours_Å": {"O96": "H97 0.98, Si72 1.64", "H97": "O96 0.98", "O98": "H99 1.04, Si74 1.65, Si102 1.91", "H99": "O98 1.04", "Si102": "C105 1.88, O98 1.91, Cl114 2.06, Cl115 2.13, Cl113 2.33", "Cl113": "Si102 2.33"}, "bader_charges_e": {"O96": -1.46, "H97": 0.66, "O98": -1.57, "H99": 0.68, "Si102": 2.93, "Cl113": -0.76}, "gap_eV": {"r²SCAN+rVV10": 4.95, "HSE06-D3(BJ)": 5.74}, "dipole_e_Å": -0.74}, {"state": "the path's end", "is": "a minimum", "energy_eV": -0.71, "lengths_Å": {"H97–Cl113": 1.33, "Si102–O98": 1.64, "H99–O96": 0.97, "O96–H97": 1.67, "Si102–Cl113": 4.19, "O98–H99": 1.73}, "bonded_neighbours_Å": {"O96": "H99 0.97, Si72 1.63", "H97": "Cl113 1.33", "O98": "Si74 1.63, Si102 1.64", "H99": "O96 0.97", "Si102": "O98 1.64, C105 1.84, Cl114 2.04, Cl115 2.04", "Cl113": "H97 1.33"}, "bader_charges_e": {"O96": -1.46, "H97": 0.42, "O98": -1.67, "H99": 0.65, "Si102": 3.07, "Cl113": -0.44}, "gap_eV": {"r²SCAN+rVV10": 6.13, "HSE06-D3(BJ)": 6.99}, "dipole_e_Å": -0.39}, {"state": "the surface after the step", "is": "a minimum", "lengths_Å": {"Si102–O98": 1.65, "H99–O96": 0.97, "O98–H99": 1.74}, "bonded_neighbours_Å": {"O96": "H99 0.97, Si72 1.62", "O98": "Si74 1.63, Si102 1.65", "H99": "O96 0.97", "Si102": "O98 1.65, C105 1.84, Cl114 2.04, Cl115 2.05"}, "bader_charges_e": {"O96": -1.49, "O98": -1.67, "H99": 0.65, "Si102": 3.07}, "gap_eV": {"r²SCAN+rVV10": 6.12, "HSE06-D3(BJ)": 6.98}, "band_edges_from_the_vacuum_eV": {"r²SCAN+rVV10": {"highest_filled": -7.91, "lowest_empty": -1.79}, "HSE06-D3(BJ)": {"highest_filled": -8.55, "lowest_empty": -1.57}}, "dipole_e_Å": -0.38}, {"state": "the leaving gas", "is": "a molecule of HCl", "lengths_Å": {"H97–Cl113": 1.28}, "stiff_vibrations_per_cm": [2968], "bonded_neighbours_Å": {"H97": "Cl113 1.28", "Cl113": "H97 1.28"}, "bader_charges_e": {"H97": 0.29, "Cl113": -0.29}, "homo_lumo_gap_eV": {"r²SCAN+rVV10": 7.77, "HSE06-D3(BJ)": 8.29}}]}, "structures": {"about": "Positions in Å of the reacting groups and the atoms that hold them, with the vacuum along +z. The slab is periodic in its plane, so two bonded atoms may be printed a cell apart. The minima and saddles are r²SCAN+rVV10's.", "the path's start": "Si72 8.23 6.46 14.73; Si74 7.36 1.87 14.86; O96 8.34 5.11 15.63; H97 9.23 4.93 15.96; O98 7.26 2.78 16.17; H99 7.51 3.72 16.05; Si102 8.73 1.81 19.16; C103 9.42 0.14 22.96; C104 8.68 0.50 21.68; C105 9.56 1.33 20.73; H106 9.74 1.03 23.50; H107 10.31 -0.46 22.75; H108 8.78 -0.45 23.63; H109 8.36 -0.41 21.17; H110 7.78 1.06 21.92; H111 10.47 0.78 20.47; H112 9.89 2.25 21.22; Cl113 10.06 2.95 18.05; Cl114 8.24 0.15 18.08; Cl115 7.08 2.93 19.52", "the saddle": "Si72 8.24 6.43 14.70; Si74 7.40 1.81 14.79; O96 8.37 5.04 15.57; H97 9.25 4.89 15.98; O98 7.38 2.83 16.09; H99 7.70 3.79 15.85; Si102 7.42 2.48 17.97; C103 7.10 3.03 22.18; C104 6.63 2.72 20.76; C105 7.70 3.07 19.73; H106 7.35 4.09 22.28; H107 8.00 2.45 22.43; H108 6.33 2.79 22.91; H109 6.37 1.65 20.68; H110 5.71 3.27 20.55; H111 8.66 2.63 20.02; H112 7.87 4.15 19.70; Cl113 9.67 2.98 17.58; Cl114 7.54 0.42 17.89; Cl115 5.35 2.94 17.86", "the path's end": "Si72 8.27 6.34 14.74; Si74 7.31 1.83 14.81; O96 8.36 4.94 15.55; H97 9.27 4.19 16.75; O98 6.99 2.78 16.09; H99 7.61 4.32 15.60; Si102 5.79 2.89 17.21; C103 5.24 5.98 20.01; C104 4.97 4.68 19.26; C105 6.04 4.42 18.18; H106 5.23 6.84 19.33; H107 6.21 5.96 20.50; H108 4.48 6.15 20.78; H109 4.95 3.85 19.96; H110 3.99 4.72 18.79; H111 7.03 4.37 18.64; H112 6.07 5.26 17.47; Cl113 9.90 3.54 17.72; Cl114 5.84 1.21 18.37; Cl115 4.01 2.93 16.21"}, "notes_on_the_results": {"doubts": ["The path's start lies 0.45 eV above the adsorbed complex. No path up to it was converged, so a higher saddle may lie there. Or a much easier way may start from that complex."]}, "run_times": ["search for the step's paths with the learned potential PET-MAD and D3(BJ) (115 atoms): 5,604 s on 16 vCPUs (AMD EPYC).", "first guesses at the step's saddles with the learned potential PET-MAD and D3(BJ) (115 atoms): 280 s on 16 vCPUs (Intel Xeon).", "searches for saddles and their ends with a learned potential, and not DFT, 3 runs (115 atoms): 73 to 291 s each on one shared H100.", "turning groups about their bonds, with no energies: 3 s on 4 vCPUs (AMD EPYC).", "relaxations with a learned potential, and not DFT, 2 runs (113 to 115 atoms): 39 to 64 s each on one shared H100.", "checks of the proposed structures with the learned potential PET-MAD and D3(BJ), 2 runs (115 atoms): 54 to 849 s each on 8 vCPUs (AMD EPYC).", "r²SCAN+rVV10 relaxation in our DFT code, with the learned potential PET-MAD choosing the steps, 10 runs (101 to 115 atoms): 33 to 79 s each on 16 vCPUs (AMD EPYC).", "r²SCAN+rVV10 single point in our DFT code, with a search for lower electronic states, 13 runs (101 to 115 atoms): 41 to 106 s each on 16 vCPUs (AMD EPYC, Intel Xeon).", "r²SCAN+rVV10 relaxation of a molecule in our DFT code, with the learned potential PET-MAD choosing the steps, 2 runs (2 to 14 atoms): 25 to 34 s each on 8 vCPUs (AMD EPYC, Intel Xeon).", "r²SCAN+rVV10 single point of a molecule in our DFT code, with a search for lower electronic states, 2 runs (2 to 14 atoms): 24 to 44 s each on 8 vCPUs (AMD EPYC, Intel Xeon).", "r²SCAN+rVV10 search for saddles and their ends in our DFT code, with the learned potential PET-MAD choosing the steps (115 atoms): 1,367 s on 16 vCPUs (AMD EPYC).", "search for the lowest product with the learned potential PET-MAD and D3(BJ) (115 atoms): 690 s on 16 vCPUs (AMD EPYC).", "rev-vdW-DF2 single point in our DFT code, with a search for lower electronic states, 2 runs (101 to 113 atoms): 36 to 54 s each on 16 vCPUs (AMD EPYC).", "RPBE single point in our DFT code, with a search for lower electronic states, 2 runs (101 to 113 atoms): 19 to 64 s each on 16 vCPUs (AMD EPYC, Intel Xeon).", "HSE06-D3(BJ) single point in our DFT code, with a search for lower electronic states, 2 runs (101 to 113 atoms): 14 to 15 s each on one H200.", "ωB97M-V single point in our DFT code, with a search for lower electronic states (113 atoms): 28 s on one H100.", "rev-vdW-DF2 single point of a molecule in our DFT code, with a search for lower electronic states, 2 runs (2 to 14 atoms): 20 to 29 s each on 8 vCPUs (AMD EPYC, Intel Xeon).", "RPBE single point of a molecule in our DFT code, with a search for lower electronic states, 2 runs (2 to 14 atoms): 9 to 24 s each on 8 vCPUs (AMD EPYC, Intel Xeon).", "HSE06-D3(BJ) single point of a molecule in our DFT code, with a search for lower electronic states, 2 runs (2 to 14 atoms): 18 to 66 s each on 8 vCPUs (AMD EPYC, Intel Xeon).", "ωB97M-V single point of a molecule in our DFT code, with a search for lower electronic states, 2 runs (2 to 14 atoms): 58 to 222 s each on 8 vCPUs (AMD EPYC).", "ωB97M-V single point in our DFT code, with a search for lower electronic states (101 atoms): 35 s on one H200.", "rev-vdW-DF2 single points on 4 structures in our DFT code, with a search for lower electronic states (115 atoms): 227 s on 16 vCPUs (AMD EPYC).", "RPBE single points on 4 structures in our DFT code, with a search for lower electronic states (115 atoms): 174 s on 16 vCPUs (AMD EPYC).", "HSE06-D3(BJ) single points on 4 structures in our DFT code, with a search for lower electronic states (115 atoms): 73 s on one H200.", "ωB97M-V single points on 4 structures in our DFT code, with a search for lower electronic states (115 atoms): 104 s on one H200.", "r²SCAN+rVV10 force constants by finite differences in our DFT code, 5 runs (101 to 115 atoms): 232 to 2,180 s each on 16 vCPUs (AMD EPYC, Intel Xeon).", "r²SCAN+rVV10 force constants by finite differences in our DFT code, 2 runs (2 to 14 atoms): 29 to 467 s each on 8 vCPUs (AMD EPYC).", "single points of a molecule or a capped cluster in HSE06-D3(BJ), ωB97M-V, r²SCAN+rVV10, in a triple-zeta basis, in our DFT code, 7 runs (2 to 26 atoms): 5 to 44 s each on 8 vCPUs (AMD EPYC, Intel Xeon).", "CCSD(T) of a molecule or a capped cluster in a triple-zeta basis, with MP2 in a quadruple-zeta one, in our DFT code, 2 runs (2 to 12 atoms): 4 to 59 s each on 8 vCPUs (AMD EPYC, Intel Xeon).", "CCSD(T) of a molecule or a capped cluster in a triple-zeta basis, with MP2 in a quadruple-zeta one, in our DFT code (14 atoms): 71 s on 16 vCPUs (AMD EPYC).", "CCSD(T) of a molecule or a capped cluster in a triple-zeta basis, with MP2 in a quadruple-zeta one, in our DFT code, 4 runs (24 to 26 atoms): 90 to 220 s each on 32 vCPUs (AMD EPYC, Intel Xeon)."]}